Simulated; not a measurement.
{"defect": "F in place of O", "place": "7.1 Å from the electrode's outer plane at interface 1, in the orthorhombic Hf₀.₅Zr₀.₅O₂", "stack": "orthorhombic Hf₀.₅Zr₀.₅O₂ between TiN(111) electrodes with 5.6 more O per nm²", "series": ["F in place of O, in a stack of orthorhombic Hf₀.₅Zr₀.₅O₂ between TiN(111) electrodes with 5.6 more O per nm², by its depth", "Impurities in place of O in the middle of the oxide, in a stack of orthorhombic Hf₀.₅Zr₀.₅O₂ between TiN(111) electrodes with 5.6 more O per nm², by the element", "F in place of O in the middle of the oxide, for orthorhombic Hf₀.₅Zr₀.₅O₂ between electrodes, by the electrode"], "model": "The clean cell has 374 atoms and an area of 160 Å², with sides of 15.2 and 10.5 Å. It repeats the electrode and the oxide with no vacuum, so it's a shorted capacitor with two interfaces, whose outer planes of metal are 18.1 Å apart. The electrode is 7 atomic planes of rock-salt TiN(111), ending in Ti. It's strained by +1.6% and +1.3% in the plane, to fit the oxide, which has r²SCAN's lattice. The oxide has 9 O atoms beyond its formula for each interface. Its interior is polarised across the layers, from interface 2 towards interface 1, and its planes of Hf and Zr alternate. From interface 1 to 2, its planes of 12 cations have 20, 24, 25, 24, 24, 24 and 21 O atoms before, between and after them. The oxide's first layer at interface 1 is polarised the other way, which makes a head-to-head wall about 5 Å in, with an extra O atom. The learned potential PET-MAD annealed its faces from 2200 K, with springs that kept the electrode whole and the layers from mixing. r²SCAN took the lowest of 3 such stacks, tried 14 local disturbances on it (none of the last round lowered it by over 0.06 eV), and relaxed its atoms and period. It is one model, and a real interface has many structures. The Zr atoms at the head-to-head wall can trap electrons, which then count in the charge state of a defect beside them.", "method": "Plane-wave PAW DFT, with waves that fade out about a cutoff of 510 eV and end at 561, a shifted 2×2×1 k-mesh and 0.2 eV of Gaussian smearing, extrapolated to none. The meta-GGA r²SCAN and the screened hybrid HSE06 each relaxed all the atoms, and the meta-GGA LAK is a single point on r²SCAN's structures. Each functional's last run had a search for lower electronic states, and a free spin unless a note says otherwise. A hybrid gives the oxide the widest gap of these, and is the least suited to the metal. The learned potential PET-MAD relaxed 14 starts at this site. r²SCAN relaxed 2 of the resulting forms, and then the lowest with its ions moved as for a higher and a lower charge. HSE06 began from r²SCAN's lowest, from any near rival of another charge, and with those moves if a level lay near the Fermi level. Before r²SCAN's lowest form was chosen, another learned potential relaxed 64 distortions of the best so far, and r²SCAN relaxed 2 of the new forms that it gave. The lattice is the clean stack's. Every formation energy includes r²SCAN's step to a 4×4×1 mesh, which is +0.01 eV. The oxide's band edges are its bulk's in the same functional, lined up by the potential at its inner atoms. The cell is neutral, so any charge on the defect comes from the electrodes, whose Fermi level sets it. Every value is for this cell's 6.3 × 10¹³ defects per cm², with no correction to a lone defect. Inside the oxide that density favours smaller charges, lowers a positive defect's levels and raises a negative one's. No value has vibrations or temperature.", "known_errors": "Against 10 measured barriers for electrons, in stacks with stoichiometric interfaces, HSE06 was 1.34 eV off on average (42% of their size), mostly too low. That failed our check, as it did no better between like cases than predicting no change. Against 8 measured barriers for electrons, in stacks with oxidised interfaces, HSE06 was 0.80 eV off on average (25% of their size), mostly too low. That failed our check, as it did no better between like cases than predicting no change. A defect's shift of the barrier had the measured sign in 9 of 9 cases in HSE06, as a median over sites, though 7 of those medians were under 0.1 eV. No formation energy or size of a shift was checked. Where this model's barriers differ from a real gate's, a defect inside the oxide can take another charge there, and its energy differs by about its charge times that. In r²SCAN, doubling the cell's area (at one k-point) lowered the formation energies of charged defects inside the oxide by 0.07 to 0.21 eV in HfO₂ (four cases, averaging 3.5% of their mean size) and by 0.4 to 0.5 eV in SiO₂ (three, 23%). It moved two in amorphous Al₂O₃ by −0.1 and +0.7 eV, the second of which had rebuilt the small cell's glass, and two at an interface by up to 0.06 eV. A harder search, from other random starts, agreed within 0.02 eV in 22 of 23 sampled cases, and lowered one O vacancy in a glass by 1.4 eV (23%). Both used only PET-MAD. Further starts from another learned potential lowered 5 of 50 cases by over 0.1 eV, by a median of 0.4 eV (19%) and up to 4.8, and the method says whether this case had those. No search annealed, so a lower form can still be missed, above all in a glass.", "notes": ["In LAK and r²SCAN the oxide's inner atoms hold a little charge at the Fermi level, in the tails of the electrode's states or in states of their own.", "The clean oxide has filled states of its own in its gap, 1.1 eV under the Fermi level in r²SCAN.", "With a free spin HSE06 makes a false magnet of this electrode (0.19 μB on its average atom), which its values here include."], "conventions": "A formation energy exchanges atoms with F₂ molecules and O₂ molecules. Edges and peaks count from the Fermi level, and the near atoms' places from the defect, with z rising through the oxide from interface 1 to 2. The barrier runs from the Fermi level to the oxide's conduction edge, and HSE06's is for its own relaxed stack. The bands' shift fades towards a far electrode because the two are shorted. A peak is one in the density of Kohn–Sham states on the oxide's atoms near the defect, between −5 and +2.8 eV, and isn't a charge transition level. An orbital of both spins that lay wholly on those atoms would count as two states. The defect's charge state counts from the clean site, and is inferred from the count of electrons, the spin and the electrode's gain of Bader electrons, where those agree. Other charge states are given if they were found within 0.7 eV in r²SCAN, or 0.35 in HSE06. The electrode's gain is a tenth to four fifths of the charge, since the oxide's polarisation offsets part of it, and its outer layer can take part.", "the_site_in_the_clean_stack_in_r²SCAN": [{"atom": "O224", "bonds_angstrom": ["Hf 2.04", "Zr 2.05", "Hf 2.09"], "bader_charge": -1.32}], "formation_energy_eV": {"HSE06": 0.98, "LAK": 0.71, "r²SCAN": 0.86}, "inferred_charge_state": {"HSE06": "0", "LAK": "0", "r²SCAN": "0"}, "other_charge_states_found_eV_higher": {"LAK": {"−2": 0.28}, "r²SCAN": {"−2": 0.41}}, "electron_barrier_of_the_clean_interface_eV": {"HSE06": 0.48, "LAK": 0.12, "r²SCAN": 0.15}, "agreement_of_the_functionals": {"formation_energy": "the same sign in all, with a spread of 0.27 eV, or 32% of its mean size"}, "relaxed_structure": {"HSE06": {"bonds_angstrom": {"F375": {"Hf236": 2.14, "Hf233": 2.2, "Zr200": 2.34}}, "new_bonds_between_host_atoms_angstrom": {"O176–Zr200": 2.42}, "broken_bonds_angstrom": {"Zr200–O223": 3.05}, "largest_move_of_a_host_atom_angstrom": {"within 5 Å": 0.52, "beyond": 0.11}, "near_atoms_angstrom": {"F375": [0.0, 0.0, 0.0], "Hf236": [1.85, -0.98, 0.43], "Hf233": [-1.1, 1.81, 0.58], "Zr200": [-0.77, -0.96, -1.99], "O209": [-2.23, 0.64, -0.73], "O188": [1.31, -1.06, -1.79], "O259": [0.03, 1.25, 2.25], "O260": [0.73, -1.36, 2.26], "O221": [0.46, 2.68, -0.51], "O223": [0.77, -2.71, -0.01], "O212": [-1.96, -2.0, -0.63], "O202": [2.74, 0.7, -0.76], "O246": [-2.32, 0.5, 1.84], "O187": [0.35, 0.82, -3.05], "O238": [2.75, 0.45, 1.74], "Zr272": [-0.91, -0.54, 3.11], "Hf232": [-3.26, -0.88, 0.57]}}, "r²SCAN": {"bonds_angstrom": {"F375": {"Hf236": 2.13, "Hf233": 2.2, "Zr200": 2.33}}, "new_bonds_between_host_atoms_angstrom": {"O176–Zr200": 2.4}, "broken_bonds_angstrom": {"Zr200–O223": 3.07}, "largest_move_of_a_host_atom_angstrom": {"within 5 Å": 0.51, "beyond": 0.13}}}, "other_minima_without_the_electronic_search": {"HSE06": [{"eV_higher": 0.49, "bonded_to": "two Hf and one Zr", "spin_in_the_oxide_muB": 0.9}], "r²SCAN": [{"eV_higher": 0.41, "bonded_to": "two Hf and one Zr", "spin_in_the_oxide_muB": 0.9}, {"eV_higher": 0.47, "bonded_to": "two Hf and one Zr", "spin_in_the_oxide_muB": 0.9}]}, "electrons": {"HSE06": {"oxide_edges_nearest_the_defect_in_the_clean_stack_eV": {"valence": -4.88, "conduction": 0.68}, "those_edges_as_the_layer_of_defects_shifts_them_eV": {"valence": -4.89, "conduction": 0.67}, "peaks_that_it_adds_in_that_gap": [{"eV": -1.05, "state": "filled", "states_on_the_near_atoms": 0.4, "mostly_on": ["Zr200", "O223"]}], "bader_electrons_gained_by_the_electrode": 0.0, "bader_charges": {"F375": -0.82, "Hf236": 2.78, "Hf233": 2.78, "Zr200": 2.51}, "their_changes_from_the_clean_stack": {"Hf236": 0.01, "Hf233": 0.0, "Zr200": -0.21}, "spin_on_the_near_atoms_muB": 0.4, "shift_of_the_oxide's_bands_eV_by_distance_from_that_interface": {"3 Å": -0.02, "6 Å": -0.01, "10 Å": 0.0, "12 Å": 0.0, "15 Å": 0.0}}, "LAK": {"oxide_edges_nearest_the_defect_in_the_clean_stack_eV": {"valence": -4.23, "conduction": 0.35}, "those_edges_as_the_layer_of_defects_shifts_them_eV": {"valence": -4.23, "conduction": 0.35}, "peaks_that_it_adds_in_that_gap": [{"eV": -0.93, "state": "filled", "states_on_the_near_atoms": 0.4, "mostly_on": ["Zr200", "O223"]}], "bader_electrons_gained_by_the_electrode": 0.01, "bader_charges": {"F375": -0.82, "Hf236": 2.79, "Hf233": 2.78, "Zr200": 2.48}, "their_changes_from_the_clean_stack": {"Hf236": 0.01, "Hf233": 0.0, "Zr200": -0.22}, "spin_on_the_near_atoms_muB": 0.41, "shift_of_the_oxide's_bands_eV_by_distance_from_that_interface": {"3 Å": 0.0, "6 Å": 0.0, "10 Å": 0.01, "12 Å": 0.01, "15 Å": 0.0}}, "r²SCAN": {"oxide_edges_nearest_the_defect_in_the_clean_stack_eV": {"valence": -4.09, "conduction": 0.36}, "those_edges_as_the_layer_of_defects_shifts_them_eV": {"valence": -4.08, "conduction": 0.37}, "peaks_that_it_adds_in_that_gap": [{"eV": -0.74, "state": "filled", "states_on_the_near_atoms": 0.4, "mostly_on": ["Zr200", "O223"]}], "bader_electrons_gained_by_the_electrode": 0.01, "bader_charges": {"F375": -0.81, "Hf236": 2.73, "Hf233": 2.73, "Zr200": 2.46}, "their_changes_from_the_clean_stack": {"Hf236": 0.01, "Hf233": 0.0, "Zr200": -0.21}, "spin_on_the_near_atoms_muB": 0.4, "shift_of_the_oxide's_bands_eV_by_distance_from_that_interface": {"3 Å": 0.0, "6 Å": 0.01, "10 Å": 0.02, "12 Å": 0.01, "15 Å": 0.0}}}, "run_times": ["search of the defect's forms with the learned potential PET-MAD (374 atoms): 310 s on 16 vCPUs (AMD EPYC).", "relaxation with r²SCAN, 7 runs (374 atoms): 123 to 2,643 s each on 32 vCPUs (AMD EPYC, Intel Xeon).", "single point with r²SCAN, 5 runs (374 atoms): 703 to 1,718 s each on 32 vCPUs (AMD EPYC, Intel Xeon).", "relaxations with a learned potential, and not DFT (374 atoms): 18 s on one shared H100.", "single point with r²SCAN (374 atoms): 68 s on one H200.", "single point with HSE06, 3 runs (374 atoms): 539 to 2,319 s each on one H200.", "relaxation with HSE06, 5 runs (374 atoms): 231 to 435 s each on one H200.", "single point with LAK, 4 runs (374 atoms): 1,137 to 2,913 s each on 32 vCPUs (AMD EPYC, Intel Xeon)."]}